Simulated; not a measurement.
{"material": "TiNi₃ on InAs(001)", "family": "metallic compounds on III–V and II–VI semiconductors", "design": {"semiconductor": "InAs", "face": "(001)", "contact": "TiNi3"}, "name": "TiNi₃ on InAs(001)", "semiconductor": "InAs", "semiconductor_face": "(001)", "contact": "TiNi3", "contact_structure": "relaxed from COD 1010452", "contact_space_group": "P6_3/mmc", "spin": "none, so any magnetic order is left out", "terminating_element": null, "segregated_element": null, "method": "Periodic cells of alternating semiconductor and contact, each with two interfaces and its own orientation of the contact, which takes the strain. The learned potential PET-MAD chose each cell's endings and arrangement. Our DFT code then relaxed all but the semiconductor's middle in r²SCAN (PAW, 480 eV). A barrier joins r²SCAN's Fermi level to the bulk's HSE06 band edges through the electrostatic potential in that middle, with spin–orbit coupling in the valence edge. It and the interface energy are means of the cell's two interfaces. The interface energy is against the bulk semiconductor and the strained contact, whose strain energy is the learned potential's, at the chemical potentials given, which are in the middle of any range that is left free, and against the pure element for any added atoms. That with no reservoir has each cell at the potentials that favour it least, of those that the two crystals allow. A relaxation has settled once its forces are under 0.12 eV/Å and the next step promises under 0.03 eV, or once they are under 0.35 eV/Å and two steps have gained under 0.03 eV.", "check_against_measurements": {"summary": "This method failed its comparison with measurements on such contacts. Against 47 published barriers of cleanly laid contacts on III–V crystals, nearly all pure metals and two on an antimony-covered face, it was 0.30 eV off (root mean square), and 0.19 eV too low on average. The difference between two contacts on one crystal was 0.22 eV off, which is worse than the 0.17 eV of predicting none, though the difference between two semiconductors under one metal did beat that. These compounds, the ordered alloys and interface energies are unchecked. So these values are this method's, and aren't known to be a real contact's.", "properties": {}}, "notes": ["arsenic's chemical potential is against its layers as r²SCAN relaxed them, which lie much further apart than in grey arsenic", "every interface is clean and at 0 K; the search lets the outer 3 to 4 Å of each crystal mix, which for a reactive metal can take up most or all of the contact, as that may be only 11 Å thick", "the search is short and can miss the lowest arrangement, and the barriers have no image lowering or band bending", "the k-mesh is shifted to leave out the zone's centre, so states at a band's very edge aren't sampled; a negative barrier means that the Fermi level lies in the band, and its size is rough", "VASP supplied the band edges' small steps from the k-mesh to the true extrema, and the spin–orbit shift"], "caution": "Some of these results are doubtful; see the notes after them.", "electron_barrier_eV": -0.33, "hole_barrier_eV": 0.58, "hse06_band_gap_eV": 0.25, "interface_energy_J_per_m2": 1.16, "interface_energy_with_no_reservoir_J_per_m2": 1.39, "values_are": "means over the cells", "cells_without_a_result": 0, "barrier_standard_error_eV": 0.25, "barrier_standard_error_is": "from the difference between a cell's two interfaces", "chemical_potentials_against_the_elements_eV": {"In": -0.39, "As": -0.39, "Ti": -0.94, "Ni": -0.31}, "cells": [{"contact_face": "(0001)", "contact_strains_percent": [2.6, -1.3], "area_angstrom2": 111.9, "formula": "As52In48Ni118Ti41", "electron_barrier_eV": -0.33, "hole_barrier_eV": 0.58, "interface_energy_J_per_m2": 1.16, "rough_electron_barriers_at_the_semiconductors_upper_and_lower_faces_from_the_field_in_its_middle_eV": [-0.58, -0.08], "depth_of_the_deepest_atom_whose_bonding_differs_from_the_bulks_angstrom": 4.6, "k_mesh": [4, 2, 1], "largest_force_eV_per_angstrom": 0.056, "relaxation_settled": true, "thickest_mixed_layer_angstrom": 2.4, "contact_atoms": 159, "contact_atoms_over_3.6_angstrom_from_the_semiconductors": 112, "structure_from_the_learned_potential": {"lattice_angstrom": [[-8.638, 0.0, 0.0], [-4.319, -12.957, 0.0], [-2.201, -5.721, 41.127]], "species": ["Ti", "Ti", "Ti", "Ti", "Ti", "Ni", "Ni", "Ni", "Ni", "Ni", "Ni", "Ni", "Ni", "Ni", "Ni", "Ni", "Ni", "Ni", "Ni", "Ni", "Ni", "Ni", "Ni", "Ni", "Ni", "Ni", "Ni", "Ni", "Ni", "Ni", "Ni", "Ni", "Ni", "Ni", "As", "Ti", "Ti", "Ti", "Ti", "Ti", "As", "As", "As", "As", "As", "In", "In", "In", "In", "In", "In", "As", "As", "As", "As", "As", "As", "In", "In", "In", "In", "In", "In", "As", "As", "As", "As", "As", "As", "In", "In", "In", "In", "In", "In", "As", "As", "As", "As", "As", "As", "In", "In", "In", "In", "In", "In", "As", "As", "As", "As", "As", "As", "In", "In", "In", "In", "In", "In", "As", "As", "As", "As", "As", "As", "In", "In", "In", "In", "In", "In", "As", "As", "As", "As", "As", "As", "In", "In", "In", "In", "In", "In", "As", "As", "As", "As", "As", "As", "In", "In", "Ti", "In", "In", "In", "In", "As", "As", "As", "Ni", "Ni", "Ni", "Ni", "Ni", "Ni", "As", "Ni", "Ni", "Ni", "Ni", "Ti", "Ti", "Ni", "Ni", "Ti", "Ti", "Ti", "Ni", "Ni", "Ti", "Ti", "Ni", "Ni", "Ni", "Ti", "Ti", "Ni", "Ni", "Ni", "Ni", "Ni", "Ni", "Ni", "Ni", "Ni", "Ni", "Ni", "Ni", "Ti", "Ti", "Ti", "Ti", "Ti", "Ti", "Ni", "Ni", "Ni", "Ni", "Ni", "Ni", "Ni", "Ni", "Ni", "Ni", "Ni", "Ni", "Ni", "Ni", "Ni", "Ni", "Ni", "Ni", "Ni", "Ni", "Ni", "Ni", "Ni", "Ni", "Ni", "Ni", "Ni", "Ni", "Ni", "Ni", "Ti", "Ti", "Ti", "Ti", "Ti", "Ti", "Ti", "Ti", "Ti", "Ti", "Ni", "Ni", "Ni", "Ni", "Ni", "Ni", "Ni", "Ni", "Ni", "Ni", "Ni", "Ni", "Ni", "Ni", "Ni", "Ni", "Ni", "Ni", "Ni", "Ni", "Ni", "Ni", "Ni", "Ni", "Ni", "Ni", "Ni", "Ni", "Ni", "Ni", "Ti", "Ti", "Ti", "Ti", "Ti"], "cartesian_positions_angstrom": [[-8.726, -4.178, -16.541], [-4.361, -1.608, -16.454], [-4.363, -11.981, -16.449], [-4.348, -6.807, -16.445], [-8.675, -9.399, -16.441], [-4.344, -4.204, -16.405], [-8.666, -6.818, -16.378], [-8.679, -1.594, -16.377], [-6.556, -2.894, -16.381], [-10.842, -10.671, -16.374], [-6.55, -5.51, -16.375], [-6.528, -10.71, -16.362], [-2.204, -5.473, -16.374], [-8.671, -11.985, -16.357], [-6.523, -0.343, -16.363], [-4.345, -9.392, -16.351], [-6.51, -8.088, -16.347], [-2.221, -2.925, -16.363], [-2.219, -0.308, -16.343], [-10.831, -8.121, -16.336], [-9.351, -5.449, -14.461], [-5.053, -2.928, -14.436], [-5.03, -5.44, -14.42], [-11.514, -11.974, -14.4], [-5.067, -10.689, -14.376], [-2.864, -6.77, -14.38], [-9.391, -10.718, -14.374], [-7.199, -9.418, -14.368], [-9.355, -2.889, -14.392], [-0.76, -0.354, -14.362], [-5.056, -0.308, -14.355], [-5.021, -8.152, -14.324], [-2.859, -1.642, -14.326], [-9.393, -8.067, -14.31], [-7.146, -4.186, -14.305], [-11.526, -9.398, -14.267], [-7.222, -12.014, -14.252], [-2.85, -4.198, -14.236], [-7.143, -6.841, -14.217], [-7.253, -1.565, -14.141], [-4.423, -6.688, -12.61], [-4.437, -1.722, -12.6], [-4.352, -12.01, -12.589], [-8.701, -9.44, -12.563], [-9.056, -6.567, -12.488], [-5.805, -9.592, -12.117], [-10.12, -11.919, -12.122], [-1.455, -1.928, -11.955], [-6.905, -2.148, -11.25], [-6.673, -6.385, -11.04], [-2.389, -6.563, -10.671], [-6.399, -12.846, -10.283], [-2.231, -4.067, -10.023], [-10.946, -9.035, -10.001], [-6.445, -8.668, -9.767], [-10.679, -12.925, -9.791], [-6.566, -4.211, -9.702], [-4.426, -12.88, -8.522], [-4.064, -0.074, -8.502], [-8.819, -8.771, -8.431], [-4.282, -4.232, -8.343], [-8.824, -4.301, -8.3], [-4.254, -8.664, -8.282], [-8.657, -6.549, -6.915], [-8.648, -2.079, -6.899], [-4.309, -6.438, -6.873], [-4.304, -2.112, -6.837], [-8.615, -10.892, -6.89], [-4.332, -10.839, -6.837], [-6.478, -10.797, -5.344], [-6.478, -6.478, -5.344], [-10.797, -10.797, -5.344], [-2.16, -6.478, -5.344], [-2.16, -2.16, -5.344], [-6.478, -2.16, -5.344], [-6.478, -8.638, -3.818], [-6.478, -4.319, -3.818], [-10.797, -8.638, -3.818], [-2.16, -4.319, -3.818], [-2.16, 0.0, -3.818], [-6.478, 0.0, -3.818], [0.0, 0.0, -2.29], [-4.319, -8.638, -2.29], [-4.319, 0.0, -2.29], [-8.638, -8.638, -2.29], [-8.638, -4.319, -2.29], [-4.319, -4.319, -2.29], [-4.319, -10.797, -0.764], [-4.319, -6.478, -0.764], [-8.638, -10.797, -0.764], [-8.638, -6.478, -0.764], [-8.638, -2.16, -0.764], [-4.319, -2.16, -0.764], [-6.478, -2.16, 0.764], [-10.797, -10.797, 0.764], [-2.16, -2.16, 0.764], [-6.478, -10.797, 0.764], [-6.478, -6.478, 0.764], [-10.797, -6.478, 0.764], [-6.478, 0.0, 2.29], [-10.797, -8.638, 2.29], [-2.16, 0.0, 2.29], [-6.478, -8.638, 2.29], [-6.478, -4.319, 2.29], [-2.16, -4.319, 2.29], [-4.319, -4.319, 3.818], [-4.319, 0.0, 3.818], [-8.638, -4.319, 3.818], [0.0, 0.0, 3.818], [-4.319, -8.638, 3.818], [-8.638, -8.638, 3.818], [-4.319, -2.16, 5.344], [-8.638, -10.797, 5.344], [-8.638, -2.16, 5.344], [-4.319, -10.797, 5.344], [-4.319, -6.478, 5.344], [-8.638, -6.478, 5.344], [-2.185, -6.516, 6.883], [-2.161, -2.153, 6.844], [-6.44, -6.592, 6.816], [-6.492, -2.154, 6.89], [-10.759, -10.675, 6.816], [-6.504, -10.751, 6.881], [-6.499, -4.432, 8.296], [-10.827, -12.835, 8.298], [-6.734, -8.621, 8.449], [-11.051, -8.649, 8.451], [-2.247, -0.051, 8.632], [-2.242, -4.256, 8.629], [-9.083, -7.764, 9.974], [-4.763, -9.496, 9.974], [-1.692, -2.155, 9.96], [-8.467, -4.904, 10.039], [-4.156, -12.355, 10.04], [-8.992, -12.926, 10.157], [-4.666, -4.337, 10.156], [-7.904, -2.152, 10.38], [-3.666, -7.036, 10.698], [-7.981, -10.226, 10.701], [-8.773, -0.856, 12.25], [-8.772, -3.453, 12.251], [-8.717, -6.127, 12.309], [-4.4, -11.138, 12.311], [-8.716, -8.698, 12.387], [-4.397, -8.567, 12.387], [-2.27, -2.154, 12.383], [-10.825, -7.364, 12.405], [-6.506, -9.903, 12.409], [-6.565, -4.729, 12.424], [-10.886, -12.538, 12.424], [-6.555, -12.421, 12.465], [-2.234, -4.85, 12.465], [-8.787, -11.337, 12.491], [-4.467, -5.927, 12.492], [-10.89, -9.95, 12.487], [-6.571, -7.32, 12.488], [-6.481, -2.157, 12.497], [-4.383, -0.855, 12.511], [-4.38, -3.452, 12.512], [-8.03, -4.755, 14.341], [-12.349, -12.511, 14.342], [-8.056, -2.155, 14.414], [-8.062, -7.352, 14.428], [-3.743, -9.913, 14.428], [-3.694, -7.32, 14.441], [-8.013, -9.947, 14.442], [-1.523, -0.882, 14.43], [-1.524, -3.427, 14.43], [-10.14, -6.089, 14.444], [-5.821, -11.178, 14.446], [-10.149, -8.602, 14.453], [-5.83, -8.665, 14.453], [-5.856, -6.008, 14.501], [-10.174, -11.259, 14.501], [-5.836, -3.512, 14.506], [-5.836, -0.798, 14.506], [-8.046, -12.517, 14.523], [-3.727, -4.749, 14.523], [-3.768, -2.155, 14.568], [-6.57, -2.156, 16.54], [-6.544, -12.521, 16.547], [-10.884, -9.924, 16.545], [-6.565, -7.343, 16.546], [-2.224, -4.747, 16.546], [-4.403, -0.847, 16.565], [-4.387, -11.227, 16.496], [-8.714, -8.639, 16.509], [-4.398, -6.045, 16.537], [-8.711, -3.452, 16.481], [-10.889, -12.516, 16.526], [-6.554, -9.93, 16.513], [-10.873, -7.335, 16.512], [-6.571, -4.75, 16.527], [-2.227, -2.154, 16.516], [-8.711, -0.859, 16.481], [-8.718, -11.222, 16.539], [-4.396, -8.627, 16.51], [-8.706, -6.04, 16.497], [-4.404, -3.462, 16.566], [-5.045, -12.525, 18.564], [-9.367, -9.925, 18.578], [-5.049, -7.339, 18.576], [-9.364, -4.743, 18.566], [-5.052, -2.154, 18.594], [-11.608, -11.276, 18.573], [-7.286, -8.688, 18.573], [-2.966, -6.092, 18.576], [-7.29, -3.5, 18.572], [-2.963, -0.913, 18.585], [-7.29, -0.809, 18.572], [-7.283, -11.173, 18.578], [-2.967, -8.576, 18.572], [-7.29, -5.99, 18.576], [-2.963, -3.396, 18.585], [-9.424, -12.514, 18.588], [-5.094, -9.934, 18.559], [-9.414, -7.333, 18.56], [-5.107, -4.754, 18.589], [-0.771, -2.156, 18.561], [-6.56, -2.157, 20.627], [-6.559, -12.524, 20.623], [-10.88, -9.93, 20.612], [-6.561, -7.336, 20.619], [-2.239, -4.744, 20.622], [-10.882, -12.523, 20.632], [-6.557, -9.93, 20.624], [-10.88, -7.334, 20.623], [-6.563, -4.745, 20.633], [-2.238, -2.154, 20.634], [-8.718, -0.859, 20.629], [-8.714, -11.221, 20.634], [-4.399, -8.628, 20.62], [-8.718, -6.038, 20.628], [-4.397, -3.448, 20.639], [-4.394, -0.862, 20.642], [-4.399, -11.233, 20.62], [-8.715, -8.634, 20.624], [-4.397, -6.046, 20.634], [-8.717, -3.452, 20.63], [-10.149, -11.289, 22.67], [-5.833, -8.68, 22.668], [-10.149, -6.091, 22.678], [-5.83, -3.508, 22.686], [-1.506, -0.914, 22.691], [-5.823, -0.812, 22.687], [-5.83, -11.178, 22.672], [-10.148, -8.562, 22.661], [-5.829, -5.987, 22.682], [-1.509, -3.394, 22.682], [-8.067, -12.52, 22.694], [-3.77, -9.926, 22.649], [-8.07, -7.338, 22.681], [-3.751, -4.75, 22.684], [-8.066, -2.154, 22.683], [-12.338, -12.526, 22.694], [-8.018, -9.925, 22.686], [-3.701, -7.335, 22.693], [-8.022, -4.752, 22.696], [-3.697, -2.16, 22.698]]}, "structure_relaxed_in_r2scan": {"lattice_angstrom": [[-8.638, 0.0, 0.0], [-4.319, -12.957, 0.0], [-2.193, -5.724, 41.148]], "species": ["Ti", "Ti", "Ti", "Ti", "Ti", "Ni", "Ni", "Ni", "Ni", "Ni", "Ni", "Ni", "Ni", "Ni", "Ni", "Ni", "Ni", "Ni", "Ni", "Ni", "Ni", "Ni", "Ni", "Ni", "Ni", "Ni", "Ni", "Ni", "Ni", "Ni", "Ni", "Ni", "Ni", "Ni", "As", "Ti", "Ti", "Ti", "Ti", "Ti", "As", "As", "As", "As", "As", "In", "In", "In", "In", "In", "In", "As", "As", "As", "As", "As", "As", "In", "In", "In", "In", "In", "In", "As", "As", "As", "As", "As", "As", "In", "In", "In", "In", "In", "In", "As", "As", "As", "As", "As", "As", "In", "In", "In", "In", "In", "In", "As", "As", "As", "As", "As", "As", "In", "In", "In", "In", "In", "In", "As", "As", "As", "As", "As", "As", "In", "In", "In", "In", "In", "In", "As", "As", "As", "As", "As", "As", "In", "In", "In", "In", "In", "In", "As", "As", "As", "As", "As", "As", "In", "In", "Ti", "In", "In", "In", "In", "As", "As", "As", "Ni", "Ni", "Ni", "Ni", "Ni", "Ni", "As", "Ni", "Ni", "Ni", "Ni", "Ti", "Ti", "Ni", "Ni", "Ti", "Ti", "Ti", "Ni", "Ni", "Ti", "Ti", "Ni", "Ni", "Ni", "Ti", "Ti", "Ni", "Ni", "Ni", "Ni", "Ni", "Ni", "Ni", "Ni", "Ni", "Ni", "Ni", "Ni", "Ti", "Ti", "Ti", "Ti", "Ti", "Ti", "Ni", "Ni", "Ni", "Ni", "Ni", "Ni", "Ni", "Ni", "Ni", "Ni", "Ni", "Ni", "Ni", "Ni", "Ni", "Ni", "Ni", "Ni", "Ni", "Ni", "Ni", "Ni", "Ni", "Ni", "Ni", "Ni", "Ni", "Ni", "Ni", "Ni", "Ti", "Ti", "Ti", "Ti", "Ti", "Ti", "Ti", "Ti", "Ti", "Ti", "Ni", "Ni", "Ni", "Ni", "Ni", "Ni", "Ni", "Ni", "Ni", "Ni", "Ni", "Ni", "Ni", "Ni", "Ni", "Ni", "Ni", "Ni", "Ni", "Ni", "Ni", "Ni", "Ni", "Ni", "Ni", "Ni", "Ni", "Ni", "Ni", "Ni", "Ti", "Ti", "Ti", "Ti", "Ti"], "cartesian_positions_angstrom": [[-8.752, -4.181, -16.551], [-4.366, -1.601, -16.454], [-4.361, -11.991, -16.46], [-4.352, -6.805, -16.437], [-8.675, -9.388, -16.445], [-4.355, -4.201, -16.421], [-8.67, -6.813, -16.392], [-8.681, -1.599, -16.404], [-6.57, -2.89, -16.395], [-10.842, -10.668, -16.396], [-6.564, -5.5, -16.377], [-6.526, -10.704, -16.398], [-2.208, -5.477, -16.398], [-8.678, -11.98, -16.385], [-6.526, -0.341, -16.379], [-4.35, -9.393, -16.384], [-6.511, -8.087, -16.373], [-2.22, -2.915, -16.384], [-2.219, -0.309, -16.379], [-10.835, -8.109, -16.367], [-9.362, -5.471, -14.446], [-5.066, -2.92, -14.451], [-5.046, -5.441, -14.43], [-11.516, -11.98, -14.421], [-5.062, -10.708, -14.421], [-2.872, -6.768, -14.412], [-9.384, -10.702, -14.396], [-7.195, -9.417, -14.393], [-9.353, -2.9, -14.396], [-0.756, -0.362, -14.39], [-5.037, -0.301, -14.374], [-5.01, -8.162, -14.347], [-2.855, -1.652, -14.361], [-9.39, -8.069, -14.327], [-7.173, -4.17, -14.341], [-11.523, -9.408, -14.31], [-7.216, -12.005, -14.31], [-2.865, -4.197, -14.276], [-7.121, -6.87, -14.253], [-7.24, -1.535, -14.101], [-4.446, -6.708, -12.604], [-4.441, -1.72, -12.59], [-4.345, -12.006, -12.585], [-8.678, -9.43, -12.55], [-8.992, -6.603, -12.47], [-5.785, -9.607, -12.143], [-10.12, -11.915, -12.145], [-1.473, -1.895, -11.99], [-6.934, -2.147, -11.276], [-6.648, -6.397, -11.018], [-2.381, -6.562, -10.718], [-6.409, -12.821, -10.246], [-2.211, -4.065, -10.026], [-10.942, -9.028, -9.981], [-6.443, -8.691, -9.763], [-10.683, -12.931, -9.794], [-6.572, -4.199, -9.697], [-4.414, -12.852, -8.529], [-4.071, -0.092, -8.496], [-8.809, -8.781, -8.435], [-4.274, -4.229, -8.366], [-8.822, -4.3, -8.298], [-4.25, -8.649, -8.277], [-8.656, -6.555, -6.902], [-8.649, -2.067, -6.888], [-4.312, -6.428, -6.861], [-4.309, -2.123, -6.824], [-8.618, -10.898, -6.872], [-4.331, -10.826, -6.818], [-6.478, -10.797, -5.344], [-6.478, -6.478, -5.344], [-10.797, -10.797, -5.344], [-2.16, -6.478, -5.344], [-2.16, -2.16, -5.344], [-6.478, -2.16, -5.344], [-6.478, -8.638, -3.818], [-6.478, -4.319, -3.818], [-10.797, -8.638, -3.818], [-2.16, -4.319, -3.818], [-2.16, 0.0, -3.818], [-6.478, 0.0, -3.818], [0.0, 0.0, -2.29], [-4.319, -8.638, -2.29], [-4.319, 0.0, -2.29], [-8.638, -8.638, -2.29], [-8.638, -4.319, -2.29], [-4.319, -4.319, -2.29], [-4.319, -10.797, -0.764], [-4.319, -6.478, -0.764], [-8.638, -10.797, -0.764], [-8.638, -6.478, -0.764], [-8.638, -2.16, -0.764], [-4.319, -2.16, -0.764], [-6.478, -2.16, 0.764], [-10.797, -10.797, 0.764], [-2.16, -2.16, 0.764], [-6.478, -10.797, 0.764], [-6.478, -6.478, 0.764], [-10.797, -6.478, 0.764], [-6.478, 0.0, 2.29], [-10.797, -8.638, 2.29], [-2.16, 0.0, 2.29], [-6.478, -8.638, 2.29], [-6.478, -4.319, 2.29], [-2.16, -4.319, 2.29], [-4.319, -4.319, 3.818], [-4.319, 0.0, 3.818], [-8.638, -4.319, 3.818], [0.0, 0.0, 3.818], [-4.319, -8.638, 3.818], [-8.638, -8.638, 3.818], [-4.319, -2.16, 5.344], [-8.638, -10.797, 5.344], [-8.638, -2.16, 5.344], [-4.319, -10.797, 5.344], [-4.319, -6.478, 5.344], [-8.638, -6.478, 5.344], [-2.187, -6.512, 6.888], [-2.164, -2.155, 6.872], [-6.433, -6.589, 6.82], [-6.496, -2.156, 6.902], [-10.752, -10.681, 6.82], [-6.506, -10.759, 6.889], [-6.492, -4.427, 8.302], [-10.815, -12.843, 8.302], [-6.773, -8.622, 8.408], [-11.089, -8.649, 8.408], [-2.244, -0.033, 8.617], [-2.244, -4.279, 8.61], [-9.145, -7.791, 9.996], [-4.823, -9.475, 9.994], [-1.641, -2.159, 9.98], [-8.463, -4.927, 10.04], [-4.147, -12.34, 10.04], [-8.988, -12.898, 10.185], [-4.664, -4.369, 10.185], [-7.872, -2.155, 10.354], [-3.669, -7.038, 10.686], [-7.985, -10.228, 10.686], [-8.752, -0.861, 12.238], [-8.754, -3.45, 12.239], [-8.712, -6.115, 12.322], [-4.395, -11.152, 12.323], [-8.72, -8.686, 12.393], [-4.4, -8.581, 12.394], [-2.282, -2.156, 12.354], [-10.84, -7.352, 12.429], [-6.523, -9.916, 12.431], [-6.556, -4.739, 12.424], [-10.875, -12.528, 12.422], [-6.565, -12.424, 12.471], [-2.245, -4.847, 12.471], [-8.772, -11.325, 12.512], [-4.453, -5.944, 12.514], [-10.878, -9.947, 12.513], [-6.558, -7.324, 12.516], [-6.487, -2.156, 12.503], [-4.389, -0.852, 12.515], [-4.386, -3.461, 12.515], [-8.028, -4.756, 14.353], [-12.347, -12.51, 14.351], [-8.069, -2.156, 14.419], [-8.07, -7.348, 14.443], [-3.75, -9.919, 14.443], [-3.7, -7.323, 14.464], [-8.019, -9.946, 14.465], [-1.533, -0.888, 14.435], [-1.534, -3.42, 14.436], [-10.149, -6.079, 14.458], [-5.831, -11.189, 14.459], [-10.158, -8.598, 14.468], [-5.839, -8.67, 14.469], [-5.861, -6.01, 14.509], [-10.18, -11.258, 14.507], [-5.847, -3.508, 14.516], [-5.848, -0.803, 14.515], [-8.04, -12.524, 14.527], [-3.72, -4.743, 14.527], [-3.771, -2.153, 14.575], [-6.56, -2.155, 16.541], [-6.546, -12.518, 16.549], [-10.882, -9.924, 16.54], [-6.562, -7.344, 16.543], [-2.227, -4.748, 16.548], [-4.404, -0.856, 16.576], [-4.388, -11.233, 16.506], [-8.715, -8.631, 16.521], [-4.402, -6.043, 16.546], [-8.714, -3.449, 16.477], [-10.89, -12.521, 16.534], [-6.551, -9.934, 16.524], [-10.869, -7.332, 16.524], [-6.571, -4.747, 16.535], [-2.228, -2.154, 16.523], [-8.713, -0.862, 16.477], [-8.721, -11.223, 16.547], [-4.396, -8.635, 16.52], [-8.706, -6.034, 16.508], [-4.404, -3.454, 16.576], [-5.044, -12.527, 18.571], [-9.366, -9.925, 18.583], [-5.049, -7.341, 18.583], [-9.362, -4.742, 18.573], [-5.052, -2.154, 18.605], [-11.598, -11.272, 18.579], [-7.277, -8.685, 18.58], [-2.958, -6.088, 18.583], [-7.282, -3.496, 18.578], [-2.953, -0.906, 18.594], [-7.281, -0.814, 18.578], [-7.275, -11.18, 18.585], [-2.958, -8.582, 18.577], [-7.28, -5.997, 18.582], [-2.954, -3.402, 18.592], [-9.419, -12.512, 18.597], [-5.089, -9.937, 18.569], [-9.408, -7.331, 18.569], [-5.101, -4.755, 18.596], [-0.766, -2.156, 18.569], [-6.559, -2.155, 20.632], [-6.558, -12.523, 20.629], [-10.877, -9.929, 20.61], [-6.559, -7.338, 20.624], [-2.237, -4.744, 20.626], [-10.882, -12.524, 20.64], [-6.554, -9.93, 20.634], [-10.879, -7.337, 20.63], [-6.564, -4.744, 20.64], [-2.238, -2.154, 20.643], [-8.72, -0.862, 20.635], [-8.714, -11.221, 20.643], [-4.398, -8.63, 20.629], [-8.715, -6.042, 20.636], [-4.398, -3.449, 20.646], [-4.395, -0.857, 20.652], [-4.399, -11.233, 20.63], [-8.715, -8.633, 20.632], [-4.398, -6.044, 20.64], [-8.718, -3.45, 20.636], [-10.16, -11.278, 22.678], [-5.841, -8.675, 22.678], [-10.154, -6.09, 22.678], [-5.839, -3.502, 22.689], [-1.516, -0.908, 22.695], [-5.831, -0.812, 22.694], [-5.841, -11.181, 22.682], [-10.159, -8.572, 22.666], [-5.839, -5.991, 22.685], [-1.515, -3.4, 22.685], [-8.07, -12.513, 22.708], [-3.767, -9.926, 22.658], [-8.073, -7.342, 22.694], [-3.751, -4.75, 22.683], [-8.066, -2.153, 22.686], [-12.346, -12.527, 22.699], [-8.024, -9.922, 22.694], [-3.703, -7.332, 22.698], [-8.027, -4.754, 22.705], [-3.701, -2.16, 22.699]]}}], "notes_on_the_results": {"notes": ["at electron barriers under 0.11 eV the Fermi level is inside r²SCAN's own conduction band, whose electrons may hold the barrier up", "in its cell the two crystals have mixed, so the interface isn't abrupt: the barrier there is that of the mixed layer found, and not of the contact's own crystal and face, and the interface energy includes the heat of that reaction, as far as this thin cell and short search let it go", "the search could add or remove atoms at the chemical potentials given, as if from a reservoir, and the interface energy includes what that gained; had the two crystals been their only source, with pure elements left over, the same cells would give 1.39 J/m², or less if those elements reacted in turn"]}, "run_times": ["structure search with the learned potential PET-MAD (259 atoms): 1,412 s on 16 vCPUs (AMD EPYC).", "r²SCAN relaxation in our DFT code (259 atoms): 313 s on 60 vCPUs (AMD EPYC).", "r²SCAN single point in our DFT code (259 atoms): 1,756 s on 60 vCPUs (AMD EPYC)."]}